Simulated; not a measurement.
{"material": "amorphous SiO₂/largely crystalline HfO₂ with an oxide layer of 50% Nb and 50% Tm, at 10.9×10¹⁴ cations/cm²", "family": "thinner and thicker dipole layers between amorphous silica and largely crystalline hafnia", "design": {"dopant": "Nb", "codopant": "Tm", "share": 50, "cations": 12}, "added_cations_1e14_per_cm2": {"Nb": 5.44, "Tm": 5.44}, "method": "Learned potentials made this structure. NEP89 quenched the two films, and PET-MAD relaxed them, and then, with every mass set to 25 u, melted the middle of the stack at 5000 K, held it at 3200 K for 4.5 ps, cooled it to 1400 K in 9 ps and then to 100 K, and relaxed it. r²SCAN in our DFT code at 500 eV (PAW, Γ point, dipole correction) then relaxed it for up to 12 steps, towards 0.12 eV/Å. Atoms tagged 0 stayed where the potentials put them, and those tagged 2 moved as one body. The undoped stacks' and crystalline oxides' values were calculated beforehand in our DFT code, with the same PAW files. A threshold shift is the vacuum step of a blank, which is the same stack with a layer of HfO₂, less this stack's. The learned potential is poor for open 4f shells, so it melted Lu in place of Tm, and only the DFT relaxation tells the two apart. There Tm is trivalent, with its 4f electrons held in the core, so their levels are left out of the gap. The blank's layer has as many cations as this one. What HSE06 adds to the blank is taken from a blank with eight. No cell was tested for whether bonds still join the silica to the hafnia.", "check_against_measurements": "At this dose the method failed its check. With La, Al and Y, mean shifts from the blank were 0.37 V off, where predicting no shift gives 0.29, though the three came out in the measured order. From the stack with no layer, which wasn't the check's zero, they were 0.20 V off. The measured values were interpolated or scaled from other doses, and the other elements and quantities are unchecked at this one. No measured shift was compared for Nb. No measured shift was compared for Tm.", "limits": "There is no silicon channel, gate metal or fixed charge, and the layer was put at the interface by hand. The potentials have no explicit long-range electrostatics. PET-MAD's energies favour large dipoles more than r²SCAN's do, so it probably exaggerates differences between layers. The slab's free faces can set its gap. The melt's height is fixed by an assumed volume for each oxide, which the added thickness mostly repeats.", "note": "This is one small glass. Its step scatters from glass to glass by 0.6 to 1.2 V, depending on the layer, so only the mean of many is a prediction. A state's shares are as our DFT code divides it among the atoms, and another division would give other shares.", "caution": "Some of these results are doubtful; see the notes after them.", "zero_of_the_shifts": "The blank only adds HfO₂ to HfO₂, which should shift nothing, yet its vacuum step lies 0.41 ± 0.05 V from that of the stack with no layer, for an unknown cause. So the zero of these shifts is unsure by about that much, and those from the blank were mostly more negative than the measured ones. This layer's mean shift is negative from the blank and positive from the stack with no layer, so the calculation doesn't show which way it moves a threshold.", "threshold_shift_of_all_cells_V": {"mean": -0.107, "standard_error": 0.078, "cells": 128, "mean_from_the_stack_with_no_layer": 0.303}, "r2SCAN": {"vacuum_step_hafnia_less_silica_eV": -1.445, "slab_gap_eV": 3.463, "highest_filled_state_shares": {"O": 0.95, "Si": 0.04, "Hf": 0.0, "Nb": 0.0, "Tm": 0.01}, "lowest_empty_state_shares": {"O": 0.34, "Si": 0.0, "Hf": 0.08, "Nb": 0.57, "Tm": 0.01}, "threshold_shift_V": -0.833, "largest_force_left_eV_per_angstrom": 0.073, "dopants": {"Nb": {"effective_coordination_number": 4.5, "oxygen_bond_angstrom": 1.907, "share_of_its_oxygens_on_Si": 0.15, "share_of_its_oxygens_on_Hf": 0.46}, "Tm": {"effective_coordination_number": 5.65, "oxygen_bond_angstrom": 2.23, "share_of_its_oxygens_on_Si": 0.38, "share_of_its_oxygens_on_Hf": 0.29}}, "Si_O_Si_bridges": 43, "oxygens_on_one_Si": 10, "O_O_bonds": 0}, "structure_from_the_learned_potentials": {"cell_angstrom": [10.5, 10.5, 31.0], "elements": "O O O Si O O Si O O Si Si Si O O Si Si O Si O Si O Si Si Si O O Si O Si O O O Si Si O O Si O O Si O O Si O O O O O O O O O O Si O Si Si O O Si O O O O O O O O Si O O O O Hf Hf O O O O O O O O Hf Hf O O Hf O O O Hf O O O O Hf Hf O O O O Hf O Hf O O O Hf O Hf Hf O O O O O Hf Hf Hf O O O Hf Hf O O Hf O Hf O O O Hf O Hf O O O O Hf O Hf O Nb O Nb O O O O Nb O O O O Tm O O O O Tm O O O O Nb O O Tm Tm O O Tm O Nb Tm Nb O O", "tags": "011011110011110001000010000011011101011110111101000011001110011110001010212112212221211212111111112222111222212212111221122122111222221121122211111111111111111111111111111111111111", "positions_angstrom": [[9.99, 1.163, 5.382], [0.102, 7.428, 19.374], [6.27, 10.126, 15.402], [6.334, 0.602, 7.172], [10.168, 8.33, 9.365], [5.742, 3.21, 11.564], [7.301, 2.841, 11.291], [8.236, 9.437, 10.785], [8.33, 4.993, 7.874], [7.31, 4.896, 9.138], [0.137, 1.792, 9.299], [4.552, 8.716, 9.935], [8.99, 7.087, 11.53], [0.231, 2.936, 10.445], [10.016, 8.405, 7.762], [2.273, 7.023, 6.992], [2.165, 5.665, 6.094], [7.52, 6.431, 11.659], [5.89, 4.426, 8.458], [10.462, 2.546, 6.171], [2.137, 4.033, 8.163], [7.879, 7.685, 5.948], [4.538, 2.176, 11.962], [8.198, 4.75, 6.258], [9.816, 9.944, 7.262], [5.176, 10.099, 6.62], [4.969, 8.501, 6.842], [7.59, 0.715, 6.153], [9.152, 1.814, 13.409], [7.081, 6.153, 10.103], [8.616, 7.689, 7.386], [5.183, 1.214, 13.112], [0.8, 4.336, 11.025], [9.556, 8.434, 10.85], [2.608, 6.528, 8.517], [7.856, 3.652, 10.027], [9.007, 10.452, 5.937], [3.833, 1.479, 10.696], [2.436, 4.572, 10.682], [7.882, 0.257, 9.868], [0.996, 9.666, 14.283], [3.49, 7.952, 6.397], [4.831, 7.391, 12.441], [0.177, 8.958, 11.848], [9.293, 0.942, 9.571], [2.126, 0.114, 12.017], [8.546, 9.016, 5.185], [7.344, 5.232, 12.661], [6.987, 0.029, 8.537], [0.841, 7.789, 7.041], [8.214, 6.169, 5.415], [1.482, 3.083, 5.81], [7.15, 1.216, 10.969], [0.773, 10.139, 12.784], [6.249, 7.796, 6.104], [5.566, 3.624, 7.059], [1.99, 5.234, 9.247], [6.5, 7.569, 12.318], [1.46, 0.896, 9.512], [2.477, 4.132, 6.578], [10.492, 2.224, 7.754], [0.468, 4.55, 12.565], [3.168, 9.556, 9.755], [4.228, 7.433, 10.944], [5.573, 9.615, 10.772], [5.664, 2.043, 7.372], [4.088, 3.887, 6.431], [4.992, 8.235, 8.431], [2.632, 0.384, 10.499], [6.736, 4.058, 6.011], [0.439, 5.437, 9.816], [9.41, 3.754, 5.828], [3.515, 0.362, 23.801], [8.21, 7.265, 21.75], [2.103, 5.619, 24.286], [7.141, 5.601, 22.098], [1.731, 9.186, 22.156], [8.724, 2.12, 25.766], [8.726, 9.116, 25.767], [10.464, 2.174, 22.352], [0.988, 0.369, 24.001], [6.239, 3.87, 24.001], [0.666, 9.12, 25.813], [6.982, 3.799, 21.077], [10.019, 0.368, 25.393], [0.242, 4.554, 16.53], [3.415, 10.283, 16.074], [2.104, 9.119, 24.286], [9.33, 5.676, 14.571], [8.724, 5.62, 25.768], [3.102, 7.852, 16.906], [6.503, 0.093, 21.315], [3.14, 9.768, 19.125], [1.329, 1.141, 16.886], [8.926, 3.895, 20.791], [1.95, 5.641, 18.695], [3.139, 5.476, 20.331], [3.414, 9.846, 21.093], [8.767, 7.363, 23.809], [3.474, 9.116, 25.759], [8.767, 0.364, 23.81], [0.665, 2.12, 25.814], [9.232, 9.026, 19.247], [2.841, 7.576, 20.366], [6.918, 7.034, 17.984], [6.24, 0.371, 24.001], [3.514, 3.866, 23.803], [0.986, 3.869, 23.998], [4.767, 7.369, 25.388], [7.572, 3.54, 15.972], [7.355, 9.12, 24.294], [2.102, 2.12, 24.286], [1.976, 5.803, 22.025], [5.913, 2.119, 25.814], [4.839, 6.462, 19.053], [7.062, 2.031, 22.014], [7.464, 9.096, 22.256], [4.767, 0.368, 25.386], [10.019, 3.868, 25.392], [0.067, 4.074, 21.807], [2.115, 1.042, 21.326], [0.989, 7.368, 24.0], [6.24, 7.37, 24.003], [3.322, 2.443, 20.4], [4.767, 3.868, 25.387], [5.914, 5.618, 25.815], [4.534, 4.052, 20.724], [8.346, 3.615, 17.798], [7.826, 7.481, 19.836], [7.354, 2.12, 24.293], [3.472, 2.117, 25.757], [3.474, 5.62, 25.758], [0.667, 5.618, 25.813], [10.019, 7.368, 25.392], [9.825, 8.864, 21.363], [0.903, 7.461, 21.298], [3.516, 7.364, 23.802], [8.586, 1.42, 17.399], [8.634, 5.687, 17.839], [8.764, 3.867, 23.81], [7.354, 5.62, 24.295], [5.914, 9.121, 25.814], [0.255, 0.344, 21.853], [3.11, 2.321, 18.498], [0.176, 4.516, 14.544], [7.911, 0.945, 13.958], [3.7, 4.381, 13.996], [10.213, 0.871, 12.66], [5.473, 8.732, 17.88], [5.417, 3.999, 14.628], [1.78, 3.764, 20.672], [0.294, 6.004, 17.779], [9.948, 6.136, 21.784], [0.543, 7.293, 16.621], [8.429, 2.898, 12.433], [5.161, 9.078, 21.172], [6.248, 1.923, 15.011], [10.32, 9.749, 17.696], [10.194, 3.052, 18.543], [6.275, 6.797, 16.067], [6.894, 3.598, 19.096], [1.396, 9.357, 16.254], [4.687, 1.037, 20.885], [4.347, 6.035, 13.202], [5.34, 1.528, 16.992], [4.64, 8.664, 13.432], [10.372, 1.254, 18.075], [10.248, 0.468, 19.876], [8.043, 8.594, 17.582], [6.411, 9.991, 12.65], [7.189, 5.298, 14.774], [2.102, 5.059, 14.686], [7.518, 10.354, 19.64], [4.858, 8.63, 15.567], [9.985, 2.738, 14.484], [3.428, 1.556, 16.768], [6.869, 10.458, 17.482], [3.819, 8.038, 18.572], [3.353, 2.745, 15.406], [3.398, 3.121, 12.686]]}, "structure_after_r2SCAN": {"cell_angstrom": [10.5, 10.5, 31.0], "elements": "O O O Si O O Si O O Si Si Si O O Si Si O Si O Si O Si Si Si O O Si O Si O O O Si Si O O Si O O Si O O Si O O O O O O O O O O Si O Si Si O O Si O O O O O O O O Si O O O O Hf Hf O O O O O O O O Hf Hf O O Hf O O O Hf O O O O Hf Hf O O O O Hf O Hf O O O Hf O Hf Hf O O O O O Hf Hf Hf O O O Hf Hf O O Hf O Hf O O O Hf O Hf O O O O Hf O Hf O Nb O Nb O O O O Nb O O O O Tm O O O O Tm O O O O Nb O O Tm Tm O O Tm O Nb Tm Nb O O", "tags": "011011110011110001000010000011011101011110111101000011001110011110001010212112212221211212111111112222111222212212111221122122111222221121122211111111111111111111111111111111111111", "positions_angstrom": [[9.99, 1.163, 5.382], [-0.1, 7.284, 19.194], [6.122, 9.965, 15.208], [6.334, 0.602, 7.172], [10.144, 8.298, 9.359], [5.671, 3.186, 11.486], [7.246, 2.845, 11.285], [8.21, 9.418, 10.784], [8.33, 4.993, 7.874], [7.31, 4.896, 9.138], [0.122, 1.747, 9.28], [4.53, 8.672, 9.93], [8.948, 7.074, 11.544], [0.237, 2.889, 10.419], [10.016, 8.405, 7.762], [2.273, 7.023, 6.992], [2.165, 5.665, 6.094], [7.478, 6.411, 11.605], [5.89, 4.426, 8.458], [10.462, 2.546, 6.171], [2.137, 4.033, 8.163], [7.879, 7.685, 5.948], [4.485, 2.139, 11.879], [8.198, 4.75, 6.258], [9.816, 9.944, 7.262], [5.176, 10.099, 6.62], [4.969, 8.501, 6.842], [7.59, 0.715, 6.153], [9.086, 1.726, 13.377], [7.07, 6.2, 10.038], [8.616, 7.689, 7.386], [5.125, 1.186, 13.036], [0.742, 4.319, 10.963], [9.52, 8.408, 10.836], [2.608, 6.528, 8.517], [7.854, 3.672, 10.052], [9.007, 10.452, 5.937], [3.807, 1.435, 10.604], [2.38, 4.608, 10.684], [7.863, 0.247, 9.877], [0.903, 9.647, 14.21], [3.49, 7.952, 6.397], [4.759, 7.294, 12.381], [0.18, 8.912, 11.793], [9.28, 0.91, 9.561], [2.087, 0.13, 11.982], [8.546, 9.016, 5.185], [7.287, 5.138, 12.508], [6.987, 0.029, 8.537], [0.841, 7.789, 7.041], [8.214, 6.169, 5.415], [1.482, 3.083, 5.81], [7.127, 1.219, 10.949], [0.724, 10.125, 12.71], [6.249, 7.796, 6.104], [5.566, 3.624, 7.059], [1.96, 5.241, 9.231], [6.439, 7.486, 12.338], [1.432, 0.828, 9.458], [2.477, 4.132, 6.578], [10.492, 2.224, 7.754], [0.333, 4.513, 12.486], [3.13, 9.486, 9.764], [4.217, 7.335, 10.865], [5.542, 9.561, 10.78], [5.664, 2.043, 7.372], [4.088, 3.887, 6.431], [4.992, 8.235, 8.431], [2.6, 0.34, 10.456], [6.736, 4.058, 6.011], [0.384, 5.404, 9.744], [9.41, 3.754, 5.828], [3.199, 0.154, 23.597], [7.955, 7.063, 21.555], [1.787, 5.41, 24.082], [6.86, 5.412, 21.892], [1.47, 8.99, 21.96], [8.408, 1.912, 25.561], [8.409, 8.908, 25.562], [10.208, 1.979, 22.136], [0.672, 0.161, 23.796], [5.923, 3.662, 23.797], [0.35, 8.911, 25.608], [6.69, 3.614, 20.893], [9.703, 0.16, 25.188], [0.107, 4.404, 16.438], [3.278, 10.158, 15.945], [1.788, 8.91, 24.082], [9.208, 5.587, 14.501], [8.408, 5.412, 25.564], [2.951, 7.672, 16.728], [6.256, -0.11, 21.113], [2.845, 9.531, 18.93], [1.176, 0.998, 16.768], [8.647, 3.692, 20.59], [1.794, 5.52, 18.534], [2.914, 5.281, 20.197], [3.163, 9.631, 20.898], [8.451, 7.155, 23.604], [3.158, 8.908, 25.555], [8.451, 0.156, 23.605], [0.349, 1.911, 25.609], [9.015, 8.86, 19.066], [2.634, 7.367, 20.242], [6.706, 6.855, 17.839], [5.924, 0.163, 23.796], [3.198, 3.658, 23.598], [0.67, 3.66, 23.794], [4.451, 7.16, 25.183], [7.448, 3.47, 15.854], [7.039, 8.912, 24.089], [1.786, 1.912, 24.081], [1.691, 5.59, 21.855], [5.597, 1.911, 25.61], [4.685, 6.281, 18.881], [6.77, 1.834, 21.821], [7.175, 8.889, 22.056], [4.45, 0.16, 25.182], [9.703, 3.66, 25.188], [-0.192, 3.866, 21.574], [1.869, 0.85, 21.145], [0.673, 7.16, 23.795], [5.924, 7.162, 23.798], [3.106, 2.247, 20.263], [4.451, 3.66, 25.182], [5.598, 5.41, 25.61], [4.326, 3.858, 20.599], [8.158, 3.475, 17.699], [7.597, 7.322, 19.653], [7.038, 1.912, 24.088], [3.156, 1.909, 25.552], [3.158, 5.412, 25.553], [0.351, 5.409, 25.608], [9.703, 7.16, 25.187], [9.57, 8.664, 21.191], [0.658, 7.261, 21.121], [3.2, 7.156, 23.597], [8.365, 1.296, 17.214], [8.45, 5.542, 17.697], [8.448, 3.659, 23.605], [7.038, 5.411, 24.09], [5.598, 8.913, 25.609], [0.007, 0.144, 21.643], [2.984, 2.134, 18.362], [0.062, 4.438, 14.436], [7.862, 0.838, 13.932], [3.579, 4.281, 13.933], [10.128, 0.823, 12.555], [5.268, 8.586, 17.74], [5.317, 3.881, 14.489], [1.565, 3.579, 20.483], [0.118, 5.875, 17.61], [9.685, 5.931, 21.56], [0.381, 7.158, 16.449], [8.315, 2.853, 12.49], [4.911, 8.858, 20.911], [6.17, 1.858, 14.924], [10.078, 9.614, 17.5], [10.004, 2.868, 18.418], [6.078, 6.668, 15.919], [6.625, 3.486, 18.908], [1.256, 9.226, 16.167], [4.439, 0.81, 20.695], [4.274, 5.956, 13.17], [5.194, 1.397, 16.833], [4.497, 8.591, 13.31], [10.163, 1.093, 17.881], [10.015, 0.276, 19.685], [7.834, 8.419, 17.41], [6.344, 9.914, 12.696], [7.055, 5.219, 14.627], [1.974, 4.986, 14.599], [7.306, 10.182, 19.468], [4.679, 8.465, 15.428], [9.954, 2.621, 14.443], [3.28, 1.427, 16.612], [6.69, 10.28, 17.3], [3.63, 7.826, 18.42], [3.211, 2.671, 15.29], [3.31, 3.067, 12.581]]}, "notes_on_the_results": {"known_limit": "Where our DFT code holds a lanthanide's 4f shell in the core, it uses pslibrary's PAW files with an added f projector. That projector was set by agreement with VASP, so a repeat in VASP isn't wholly independent. "}, "run_times": ["melt and quench of 2 cells with the learned potential PET-MAD, 64 runs (180 atoms): 2,581 to 5,042 s each on 4 vCPUs (AMD EPYC, Intel Xeon).", "r²SCAN relaxation in our DFT code, 128 runs (180 atoms): 157 to 736 s each on 16 vCPUs (AMD EPYC, Intel Xeon).", "HSE06 single point in our DFT code, 4 runs (180 atoms): 952 to 1,019 s each on 16 vCPUs (AMD EPYC)."]}